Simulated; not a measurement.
{"formula": "LiLaOTe", "space_group": "P4/nmm", "property": "relaxed structure and formation energy", "method": {"name": "r²SCAN", "program": "dft", "known_error": "On compounds other than oxides and halides in our tests, it missed measured formation enthalpies by 0.06 eV per atom and volumes by 1.6% on average. Its competing phases and elements may have used any of our builds. Put on one zero, their energies agreed within 0.13 meV per atom in nine of ten, but about one magnetic run in fifty ended in another state."}, "notes": ["A learned potential took the relaxation's first steps, and DFT finished it. No distortion of lower symmetry was looked for, except any that an order of spins or orbitals brings, so the crystal may be unstable against one.", "The values with spin–orbit coupling rest on a further run, with no atom moved. All the others leave it out.", "The hull is built from a list of measured and predicted phases of these elements, in the same method. Most of those were relaxed by a learned potential and then loosely by DFT, which in a few left the potential's cell as it was.", "Our list of phases has no other structure of this formula, so none was compared.", "The gap in r²SCAN is typically 20 to 30% too narrow, by our tests.", "With spin–orbit coupling a gap in r²SCAN is usually too narrow, so it needn't be nearer the real one than the gap without."], "values": {"formation_energy_eV_per_atom": -2.512, "energy_above_hull_meV_per_atom": 0, "cohesive_energy_eV_per_atom": 5.17, "band_gap_eV": 2.64, "gap_is_direct": false, "least_direct_gap_eV": 2.85, "density_g_per_cm3": 5.54, "volume_Å3_per_atom": 21.68, "magnetic_order": "none", "formation_energy_with_spin_orbit_eV_per_atom": -2.508, "band_gap_with_spin_orbit_eV": 2.36, "least_direct_gap_with_spin_orbit_eV": 2.58, "dimensions_of_bonding": 3, "is_polar": false, "nearest_neighbours_Å": {"La–O": 2.41, "Li–Te": 2.75}, "neighbours": {"Li": "4 Te at 2.75 Å [LiTe₄ tetrahedron, angles 101 to 114°]", "La": "4 O at 2.41 Å and 4 Te at 3.56 Å [LaO₄Te₄ square antiprism; 1 more Te at 4.24 Å]", "O": "4 La at 2.41 Å", "Te": "4 Li at 2.75 Å and 4 La at 3.56 Å"}, "shortest_distances_of_other_pairs_Å": {"Li–Li": 2.99, "La–La": 3.78}, "lowest_mixture_of_other_formulas": [{"formula": "La2O2Te", "space_group": "I4/mmm", "share_of_atoms": 0.625, "formation_energy_eV_per_atom": -3.302, "structure_is_from": "the Materials Project"}, {"formula": "Li2Te", "space_group": "Fm-3m", "share_of_atoms": 0.375, "formation_energy_eV_per_atom": -1.196, "structure_is_from": "the Materials Project"}], "energy_above_that_mixture_meV_per_atom": 0}, "structure": {"origin_choice": 2, "cell": {"a": 4.231, "c": 9.688}, "sites": [["Li", "2a", 0.75, 0.25, 0], ["La", "2c", 0.25, 0.25, 0.381], ["O", "2b", 0.75, 0.25, 0.5], ["Te", "2c", 0.25, 0.25, 0.8188]], "relaxed_in": "r²SCAN", "before_relaxation": {"source": "a calculated one from the Alexandria database", "space_group": "P4/nmm", "origin_choice": 2, "cell": {"a": 4.234, "c": 9.721}, "sites": [["Li", "2a", 0.75, 0.25, 0], ["La", "2c", 0.25, 0.25, 0.3809], ["O", "2b", 0.75, 0.25, 0.5], ["Te", "2c", 0.25, 0.25, 0.8184]]}}, "notes_on_the_results": {"notes": ["Through its 4 Te, Li shares edges with 4 Li and 4 La, and corners with 4 Li (Li–Te–Li 101°) and 8 La. Through its 4 O and 4 Te, La shares faces with 4 La, edges with 4 Li and 4 La, and corners with 8 Li and 4 La.", "The formation energy is relative to bcc Li, double hcp La, O₂ molecules and trigonal Te.", "No moments survive from a start with parallel spins.", "The band gap is indirect, from a point near k = (0.12, 0, 0) to a point near k = (0.43, 0.43, 0). The least direct gap lies at Γ. Here k is in the reciprocal axes of the conventional cell."]}, "run_times": {"relaxation_and_ground_state": ["The learned potential PET-MAD, first guess at the structure, which DFT may not use (8 atoms): 13 s on 4 vCPUs (AMD EPYC).", "r²SCAN single point, 3 runs (8 atoms): from 5 s (32 k-points) to 9 s (64 k-points, spin-polarised) on 4 vCPUs, summing to 20 s.", "r²SCAN relaxation (8 atoms, 64 k-points, 5 steps): 11 s on 4 vCPUs (AMD EPYC).", "r²SCAN single point with band energies, 2 runs (8 atoms, 64 k-points): 7 s (bands at 59 k-points) and 7 s (bands at 20 k-points) on 4 vCPUs (AMD EPYC).", "r²SCAN+SOC single point with band energies (8 atoms, 32 k-points, bands at 13 k-points): 12 s on 4 vCPUs (AMD EPYC).", "r²SCAN+SOC single point with band energies (8 atoms, 32 k-points, with a search for the band edges over many further k-points): 6 s on 16 vCPUs (AMD EPYC).", "Together these used 6.3 vCPU-minutes."]}}